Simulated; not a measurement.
{"fragment": "CH2CNCH2", "formula": "C3H4N", "face": "η₂-CuAl(001)", "about": "Part of a network of reactions for the thermal atomic layer deposition of CuAl on itself. The slab was cut from the crystal at rev-vdW-DF2's lattice (a = 12.064, b = 4.085, c = 6.914 Å), and is 11.3 Å thick, with its lowest 70% of atoms held and Al and Cu outermost. That cell is monoclinic, with β = 124.9°. In rev-vdW-DF2 it had the lowest surface energy of 43 endings of 6 low-index faces that aren't polar, each in its smallest cell, at chemical potentials midway between those of the film's equilibria with its two neighbouring solids. In rev-vdW-DF2's tests of this slab with Cl, CO and an adatom, a finer k-mesh than the energies' moved an energy of adsorption by up to 0.02 eV (1.6%), a wider cell (where the site was the same) by 0.01 eV (1.1%), and more held layers by 0.05 eV (3.6%), where the percentages are of those energies' mean size. The film is taken to be this form of the crystal, though it may grow in another, or be amorphous.", "method": "Plane-wave PAW DFT. rev-vdW-DF2 made the structures and vibrations, from starts that learned potentials proposed, and r²SCAN+rVV10, optB88-vdW and RPBE are single points on those structures. optB88-vdW is close kin to rev-vdW-DF2, so their agreement shows little, and RPBE has no dispersion, so it binds large fragments too weakly. A star marks what is adsorbed. Each fragment is alone in its cell on a clean face, where a film that grows is crowded and rough. Energies are electronic, with no zero-point energy unless they say so. The slab is Al60Cu55, with its lowest 80 atoms held, in a cell of 1.23 nm² by 27.5 Å, with a dipole correction. Its k-mesh is 2×2 shifted for structures and 3×3 shifted for energies, which are extrapolated from a Gaussian smearing of 0.2 eV. Each energy had a search for lower electronic states. rev-vdW-DF2's also tested for a magnet, and the other methods have spin only where it found one. Free molecules and solids were relaxed in rev-vdW-DF2 too, in cells and meshes of their own, and each method has one cutoff for them and the slab. Atoms count as bonded within 1.22 times the sum of their covalent radii plus 0.1 Å, and hollows of different stacking aren't told apart. Wavenumbers are with the slab held still, so by the reduced mass the stretch of a bond to one of its atoms is too low, by up to about half where that atom is much the lighter.", "search": "The learned potential PET-MAD relaxed 112 starts, which were made by docking it at random sites. It then tried 64 changes to the lowest. Another learned potential relaxed 144 more starts. DFT relaxed 4 of the proposed structures.", "known_errors": ["Against 9 binding energies of H, O and small molecules on Ru, Rh and Ir, derived from measurements, the mean absolute error was 0.33 eV (29% of the mean size) in rev-vdW-DF2, 0.49 (43%) in r²SCAN+rVV10, 0.33 (29%) in optB88-vdW and 0.29 (25%) in RPBE. In rev-vdW-DF2, all of them were too strong. RPBE's error is mostly that of NH₃ and two alkanes, which it binds too weakly or not at all. In rev-vdW-DF2, 7 differences between them of over 0.2 eV (0.61 on average) were 25% off, and 100% had the right sign. So rev-vdW-DF2 missed our pass mark (0.2 eV and 25%, with differences under 50% off and 85% right in sign). Trends between faces are barely tested. No measured case had a halogen, a precursor or a large ligand, or was on Mo or a compound.", "A random 75 early fragments were searched again, about three times as hard and from another seed. In rev-vdW-DF2 that found a state over 0.1 eV lower (3% of a mean formation energy) in 6 of them, by at most 0.8 eV. The larger ones among them had had about 50 to 65 starts on PET-MAD, where later ones have 112."], "formation_energy_eV": {"reaction": "3 CH4(g) + NH3(g) → CH2CNCH2* + 5.5 H2(g)", "rev-vdW-DF2": 3.1, "r²SCAN+rVV10": 3.6, "optB88-vdW": 2.93, "RPBE": 4.41, "range": "1.48 eV, 42% of their mean size (0.67 eV without RPBE)", "signs": "agree"}, "in_rev-vdW-DF2": {"bonded": "C to 1 Al (×2); C to 1 Al and 1 Cu; N to 1 Al", "bonds_to_the_slab_Å": {"C1–Al(s)": [2.07], "C4–Cu(s)": [2.01], "C4–Al(s)": [2.46], "N5–Al(s)": [1.92], "C6–Al(s)": [2.07]}, "own_bonds_Å": {"C1–H2": 1.1, "C1–H3": 1.1, "C1–C4": 1.45, "C4–N5": 1.34, "N5–C6": 1.46, "C6–H7": 1.1, "C6–H8": 1.1}, "bader_charge_e": -1.91, "bader_charges_e": {"C1": -0.54, "H2": 0.03, "H3": 0.01, "C4": 0.23, "N5": -1.4, "C6": -0.26, "H7": 0.01, "H8": 0.0}, "work_function_eV": {"clean": 4.09, "with_it": 4.13}, "d_band_centre_of_the_bonded_atoms_when_clean_eV": -3.45, "largest_move_of_a_slab_atom_Å": 0.51, "poses_and_their_eV_above_it_on_the_structures_mesh": [["C to 1 Cu; C to 1 Al (×2); N to 1 Al", -0.01], ["C to 1 Al (×2); C to 1 Al and 1 Cu; N to 1 Al", 0.0], ["C to 1 Al (×2); N to 1 Al; C to 1 Cu", 0.15], ["C to 1 Al (×3); N to 1 Cu", 0.33]], "structure_Å": "C1 0.00 0.00 2.12; H2 0.02 -1.04 2.48; H3 0.58 0.67 2.76; C4 -1.27 0.42 1.58; N5 -1.67 1.70 1.58; C6 -0.79 2.78 2.00; H7 -0.15 2.50 2.85; H8 -1.38 3.66 2.28; Al(s) 0.58 -0.36 0.17; Cu(s) -2.01 -0.65 0.05; Al(s) -2.96 1.73 0.16; Al(s) 0.24 3.27 0.27"}, "run_times": ["a search for a fragment's poses with the learned potential PET-MAD (123 atoms): 522 s on 16 vCPUs (Intel Xeon).", "relaxations with a learned potential, and not DFT (123 atoms): 23 s on one shared H100.", "rev-vdW-DF2 relaxation of a slab, 5 runs (115 to 123 atoms): 63 to 148 s each on 16 vCPUs (AMD EPYC, Intel Xeon).", "rev-vdW-DF2 single point on a slab, with a search for lower electronic states, 4 runs (115 to 123 atoms): 61 to 696 s each on 16 vCPUs (AMD EPYC, Intel Xeon).", "r²SCAN+rVV10 single point on a slab, with a search for lower electronic states, 2 runs (115 to 123 atoms): 171 to 532 s each on 16 vCPUs (AMD EPYC, Intel Xeon).", "optB88-vdW single point on a slab, with a search for lower electronic states, 2 runs (115 to 123 atoms): 64 to 266 s each on 16 vCPUs (AMD EPYC, Intel Xeon).", "RPBE single point on a slab, with a search for lower electronic states, 2 runs (115 to 123 atoms): 43 to 52 s each on 16 vCPUs (AMD EPYC).", "rev-vdW-DF2 force constants of an adsorbate by finite differences in the DFT code, 2 runs (123 atoms): 463 to 617 s each on 16 vCPUs (AMD EPYC)."]}